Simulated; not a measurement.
{"formula": "CaAcAgTe3", "space_group": "P2_1/m", "property": "self-trapping of a carrier as a small polaron", "of": {"carrier": "electron"}, "method": {"name": "r²SCAN+rVV10 supercell at one k-point, searched from several distortions in PBEsol, with the carrier's self-interaction avoided by taking its energy from an orbital of the distorted, neutral cell and its forces from a run with a twentieth of it", "program": "VASP 6.6.1, with our DFT code for the permittivities", "known_error": "In 34 cases in oxides and halides, of which only three were free holes, it agreed with measurement on whether a carrier traps itself."}, "notes": ["A starting distortion around a single atom was calculated for Ac, Ca and Ag, and for no other element.", "Only a few of the crystal's bonds and sites were distorted, so a trap elsewhere isn't ruled out.", "The values leave out spin–orbit coupling.", "The remaining notes are on the crystal's structure and ground state.", "r²SCAN+rVV10 puts Cu's and Ag's filled d levels too high, so such a compound's gap is typically 0.6 to 1.1 eV too narrow, and can close.", "With spin–orbit coupling a gap in r²SCAN+rVV10 is usually too narrow, so it needn't be nearer the real one than the gap without."], "values": {"trapping_energy_eV": 0.0}, "structure": {"cell": {"a": 9.079, "b": 4.47, "c": 9.881, "beta": 103.24}, "sites": [["Ag", "2e", 0.0786, 0.25, 0.0779], ["Ca", "2e", 0.6677, 0.25, 0.6609], ["Ac", "2e", 0.1873, 0.25, 0.7414], ["Te", "2e", 0.093, 0.25, 0.3696], ["Te", "2e", 0.5739, 0.25, 0.3353], ["Te", "2e", 0.7505, 0.25, 0.9899]], "relaxed_in": "r²SCAN+rVV10", "starting_structure": "a calculated one from the Alexandria database"}, "ground_state": {"method": "r²SCAN+rVV10", "program": "our DFT code", "energy_above_hull_meV_per_atom": 21, "magnetic_order": "none"}, "notes_on_the_results": {"notes": ["The supercell has 48 atoms, and its images lie 11.8 Å apart. In that cell, at one mean-value k-point, away from Γ, VASP relaxed three starting distortions with PBEsol, in which none bound the electron, and then the likeliest of them with r²SCAN+rVV10. In r²SCAN+rVV10, at that k-point, the undistorted cell's lowest empty orbital is 51% on Ac, 23% on Te, 17% on Ca and 9% on Ag, counting only what lies within spheres about the atoms, which would miss much of it if it is s-like.", "No self-trapped electron was found. From the likeliest starting structure it spread too far to count as localised in both functionals, even when the forces that it exerts on the atoms were artificially increased. So the trapping energy is given as 0. A large polaron, wider than the cell, isn't ruled out."]}, "run_times": {"this_property": ["Our DFT code, r²SCAN single point, 2 runs (12 atoms): 26 s (30 k-points) and 66 s (100 k-points) on 4 vCPUs (Intel Xeon).", "Our DFT code, r²SCAN single point with band energies (12 atoms, 30 k-points, bands at 68 k-points): 12 s on 16 vCPUs (AMD EPYC).", "Our DFT code, r²SCAN single point with band energies, 2 runs (12 atoms, 30 k-points): 30 s (bands at 20 k-points) and 34 s (bands at 24 k-points) on 4 vCPUs (Intel Xeon).", "Our DFT code, r²SCAN DFPT Γ-point phonons, permittivity and Born charges with their ground state (12 atoms, 72 k-points, 192-point k-mesh for the field's response in a reduced basis): 14 min on 16 vCPUs (AMD EPYC)."]}}